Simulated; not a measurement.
{"formula": "Ta2VF12", "space_group": "P-1", "property": "magnetocrystalline anisotropy and orbital moments", "method": {"name": "r²SCAN with spin–orbit coupling, in the projected form, by second variation", "program": "dft", "known_error": "On insulators with first-row d³ or high-spin d⁵ ions in our tests, it missed the measured anisotropy by up to 0.35 meV per magnetic atom. On eight of those in the DFT code, second variation missed by up to 0.13 meV, which was half of that crystal's measured value, and gave the wrong sign for one with a tiny anisotropy. r²SCAN has no unique form for spins that can tilt. On 60 random magnets with small cells, in the DFT code but with older PAW data and coarser k-meshes, the spin–orbit part in its multicollinear form, which we trust less, differed from the projected form's by a median of 21%, and had the other sign for 6. In the projected form, second variation came within 10% of self-consistent runs for 56 of the 58 of those that had both."}, "notes": ["These values belong to the calculated collinear order, which may well not be the real one, and another order would have others.", "With so heavy an element, second variation can be a third off a self-consistent result.", "The anisotropy is for 0 K, and includes the dipolar energy. We haven't tested the orbital moments against measurements.", "The remaining notes are on the crystal's structure and ground state.", "In our tests on five chlorides and bromides, the gap in r²SCAN with a U was up to 1.5 eV too narrow. We have tested no fluoride, whose gap may be several eV too narrow.", "With spin–orbit coupling a gap in r²SCAN+U+rVV10 is usually too narrow, so it needn't be nearer the real one than the gap without.", "r²SCAN+U+rVV10 can choose the wrong magnetic order, or give one to a crystal that really has none."], "caution": "Some of these results are doubtful; see the notes after them.", "values": {"anisotropy_constant_MJ_per_m3": 0.024, "anisotropy_energy_meV_per_magnetic_atom": 0.03, "easy_axis": "[1 −0.45 0.52]", "hard_axis": "[0.31 1 −0.34]", "direction_is_clear_of_the_known_error": false, "spin_magnetisation_T": 0.17, "orbital_moments_μB": {"spins along [1 −0.45 0.52]": {"Ta": -0.007, "V": -0.034}, "spins along [1 −0.88 −0.43]": {"Ta": -0.006, "V": -0.032}}}, "structure": {"cell": {"a": 4.986, "b": 5.422, "c": 8.702, "alpha": 74.42, "beta": 90.01, "gamma": 63.45}, "sites": [["Ta", "2i", 0.2603, 0.517, 0.7269], ["V", "1a", 0, 0, 0], ["F", "2i", 0.0293, 0.2628, 0.4528], ["F", "2i", 0.0066, 0.7367, 0.8653], ["F", "2i", 0.0675, 0.2681, 0.8019], ["F", "2i", 0.4597, 0.7391, 0.0691], ["F", "2i", 0.4499, 0.7475, 0.7087], ["F", "2i", 0.5358, 0.2652, 0.6283]], "relaxed_in": "r²SCAN+U+rVV10 (U = 1 eV on V)", "starting_structure": "a guess, made by putting other elements into another crystal's structure, and relaxing or resizing it with learned potentials"}, "ground_state": {"method": "r²SCAN+U+rVV10", "program": "dft", "energy_above_hull_meV_per_atom": 0, "magnetic_order": "ferromagnetic", "kind_of_order_is_decided_in_this_method": false}, "notes_on_the_results": {"notes": ["Spin–orbit coupling is added to the collinear state by second variation. In r²SCAN the spin moments within atomic spheres are V 2.24 μB. This calculation leaves out the U, so its moments and gap differ from the ground state's. Without spin–orbit coupling, and on a rough k-mesh, the gap is about 1.7 eV.", "The easiest direction comes out as [1 −0.45 0.52]. Spins along [1 −0.88 −0.43] cost 0.0302 meV per magnetic atom more, and along [0.31 1 −0.34], the hardest, 0.0615. The barrier between the first two is K = 0.0241 MJ/m³. K is less than semilocal functionals usually miss by in an insulator, so which direction is easier isn't settled.", "In meV per magnetic atom, the energy along [1 −0.88 −0.43] less that along [1 −0.45 0.52] is made of +0.0326 from spin–orbit coupling in second variation and −0.0025 from the dipolar fields between the atoms (without a sample's shape). Half the change in each element's spin–orbit energy is Ta +0.0126, V +0.0202, F +0.0000. That splits what two elements cause together equally between them, and would add up to the first part if second order were exact.", "Orbital moments are means over a site's atoms, projected on orthogonalised (Löwdin) atomic orbitals, in second variation, and positive where parallel to the atom's spin.", "The anisotropy field 2|K|/M would be 0.347 T and the hardness 1.00, but no field, magnetic hardness or energy product is given as a value, since K's sign isn't settled.", "The dipolar part is summed over the spin density of the run without spin–orbit coupling. It leaves out each atom's field on itself, taking an atom to be all the points that lie nearest to it. With touching spheres as the atoms, it would be −0.0022 meV per magnetic atom, in place of −0.0025.", "In its projected form, r²SCAN sees the spin density only along the direction that is being tested, so a tilt of the spins away from that direction has no exchange field.", "The finest k-mesh has 480 points, with a smearing of 0.05 eV. The directions are compared by their free energies at that smearing. The PAW data and the cutoff, of 627 eV, are the defaults of the DFT code.", "The remaining notes are on the crystal's structure and ground state.", "The crystal's relaxation moved far from the starting structure.", "The magnetic order is undecided, since the lowest states are too close to rank with confidence.", "The gap depends on the order: in r²SCAN+U+rVV10 and on the same k-points, another state, with opposed spins and no net moment, has a gap that is 0.06 eV wider."]}, "run_times": {"this_property": ["r²SCAN single point (15 atoms, 60 k-points, spin-polarised): 23 s on 4 vCPUs (Intel Xeon).", "NumPy and SciPy, dipolar sum over the spin density: 9 s on 4 vCPUs (Intel Xeon).", "r²SCAN single point with force-theorem magnetic anisotropy, continued from the converged state, 2 runs (15 atoms, 60 k-points, spin-polarised): 80 s and 6.5 min (480-point k-mesh for the non-self-consistent bands) on 4 vCPUs (Intel Xeon).", "Together these used 33 vCPU-minutes."]}}